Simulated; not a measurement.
{"formula": "PbMgF4", "space_group": "Cmc2_1", "property": "spin–orbit splittings at the band edges", "method": {"name": "r²SCAN with spin–orbit coupling", "program": "dft", "known_error": "In our tests on 11 semiconductors with no atom heavier than tellurium, r²SCAN's split-off energies were typically 5% under the measured ones (in Carrier and Wei, arXiv:cond-mat/0403409), while its gaps are usually too narrow, and its spin splittings have had only one test against measurement (Sakano et al., arXiv:1205.3005)."}, "notes": ["The bands, and so the gap, were made self-consistent with spin–orbit coupling, with no atom moved.", "Coordinates of k are in the reciprocal axes of the conventional cell.", "The remaining notes are on the crystal's structure and ground state.", "Without spin–orbit coupling, the gap in r²SCAN of a halide of Tl or Pb is typically about 10% too narrow.", "With spin–orbit coupling a gap in r²SCAN is usually too narrow, so it needn't be nearer the real one than the gap without."], "structure": {"cell": {"a": 4.011, "b": 14.451, "c": 5.6}, "sites": [["Pb", "4a", 0, 0.1583, 0], ["Mg", "4a", 0, 0.4146, 0.0378], ["F", "4a", 0, 0.0907, 0.5432], ["F", "4a", 0, 0.2981, 0.2381], ["F", "4a", 0, 0.3296, 0.7625], ["F", "4a", 0, 0.4711, 0.3589]], "relaxed_in": "r²SCAN", "starting_structure": "a calculated one, made by putting other elements into a structure from the Materials Project or the Crystallography Open Database and relaxing it with the learned potential PET-OMat"}, "values": {"r²SCAN_gap_without_the_coupling_eV": 5.45, "r²SCAN_gap_with_the_coupling_eV": 4.99, "valence_top_at": "near k = (0.5, 0.5, 0.42)", "conduction_bottom_at": "near k = (0, 1, 0.38)", "valence_spin_splitting_meV": 1, "conduction_spin_splitting_meV": 0}, "ground_state": {"method": "r²SCAN", "program": "dft", "energy_above_hull_meV_per_atom": 11, "magnetic_order": "none"}, "notes_on_the_results": {"notes": ["Without the coupling, neither edge is a threefold level that lies clear of the other bands, so no split-off energy is given.", "Spins at the valence edge: the band's two branches lie 1.3 meV apart. The edge lies 0.093 Å⁻¹ from the zone-boundary point k = (0.5, 0.5, 0.5), where time reversal makes them meet, and 4.4 meV higher than the band there. That is more than the splitting, so the edge has been moved by something else, and no linear coefficient describes it.", "Spins at the conduction edge: the band's two branches lie within 1 meV of each other. The edge lies 0.140 Å⁻¹ from the zone-boundary point k = (0, 1, 0.5), where time reversal makes them meet, and 80 meV lower than the band there. That is more than the splitting, so the edge has been moved by something else, and no linear coefficient describes it."]}, "run_times": {"this_property": ["r²SCAN+SOC single point with band energies (12 atoms, 60 k-points, with a search for the band edges over many further k-points): 36 s on 16 vCPUs (Intel Xeon)."]}}